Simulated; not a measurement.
{"formula": "CsYZnO3", "space_group": "Cmcm", "property": "relaxed structure and formation energy", "method": {"name": "r²SCAN", "program": "dft", "known_error": "On oxides and halides in our tests, it missed measured formation enthalpies by 0.07 eV per atom and volumes by 1% on average. Its competing phases and elements may have used any of our builds. Put on one zero, their energies agreed within 0.13 meV per atom in nine of ten, but about one magnetic run in fifty ended in another state."}, "notes": ["A learned potential took the relaxation's first steps, and DFT finished it. No distortion of lower symmetry was looked for, except any that an order of spins or orbitals brings, so the crystal may be unstable against one.", "The hull is built from a list of measured and predicted phases of these elements, in the same method. Most of those were relaxed by a learned potential and then loosely by DFT, which in a few left the potential's cell as it was.", "In our tests the cohesive energies of 22 transition metals missed by 0.4 eV per atom on average, and a compound carries its elements' errors in proportion.", "A label such as O1 counts that element's sites, in the structure's order.", "The formation energy is relative to bcc Cs, hcp Y (ferromagnetic in r²SCAN, unlike the real metal; the moments lower that metal by about 40 meV per Y atom), hcp Zn and O₂ molecules.", "Our list of phases has no other structure of this formula, so none was compared.", "The gap in r²SCAN is typically 20 to 30% too narrow, by our tests."], "structure": {"cell": {"a": 3.563, "b": 13.382, "c": 9.116}, "sites": [["Cs", "4c", 0, 0.2754, 0.25], ["Y", "4a", 0, 0, 0], ["Zn", "4c", 0, 0.5529, 0.25], ["O", "4c", 0, 0.9709, 0.25], ["O", "8f", 0, 0.3975, 0.5546]], "relaxed_in": "r²SCAN", "before_relaxation": {"source": "a calculated one, made by putting other elements into a structure from the Materials Project or the Crystallography Open Database and relaxing it with the learned potential PET-OMat", "space_group": "Cmcm", "cell": {"a": 3.588, "b": 13.646, "c": 9.159}, "sites": [["Cs", "4c", 0, 0.2788, 0.25], ["Y", "4a", 0, 0, 0], ["Zn", "4c", 0, 0.5548, 0.25], ["O", "4c", 0, 0.9704, 0.25], ["O", "8f", 0, 0.3983, 0.5522]]}}, "values": {"formation_energy_eV_per_atom": -2.463, "energy_above_hull_meV_per_atom": 22, "cohesive_energy_eV_per_atom": 4.93, "band_gap_eV": 3.6, "gap_is_direct": false, "least_direct_gap_eV": 3.69, "density_g_per_cm3": 5.12, "volume_Å3_per_atom": 18.11, "magnetic_order": "none", "dimensions_of_bonding": 3, "is_polar": false, "nearest_neighbours_Å": {"Zn–O": 1.9, "Y–O": 2.3, "Cs–O": 3.16}, "neighbours": {"Cs": "8 O (2 at 3.16, 2 at 3.22 and 4 at 3.42 Å) [1 more O at 4.08 Å]", "Y": "6 O (4 at 2.30 and 2 at 2.31 Å) [YO₆ octahedron, angles 79 to 101°]", "Zn": "4 O (2 at 1.90 and 2 at 2.09 Å) [ZnO₄, with angles of 101, 117 and 139°]", "O1": "2 Zn at 2.09 Å (117° apart), 2 Y at 2.31 Å and 2 Cs at 3.16 Å", "O2": "1 Zn at 1.90 Å, 2 Y at 2.30 Å and 3 Cs (1 at 3.22 and 2 at 3.42 Å)"}, "shortest_distances_of_other_pairs_Å": {"Y–Zn": 2.98, "Cs–Zn": 3.47, "Cs–Cs": 3.56, "Y–Y": 3.56, "Zn–Zn": 3.56}, "lowest_mixture_of_other_formulas": [{"formula": "Y2O3", "space_group": "Ia-3", "share_of_atoms": 0.417, "formation_energy_eV_per_atom": -3.871, "structure_is_from": "the Materials Project"}, {"formula": "Cs2Zn3O4", "space_group": "Ibam", "share_of_atoms": 0.375, "formation_energy_eV_per_atom": -1.529, "structure_is_from": "OQMD"}, {"formula": "Cs2ZnO2", "space_group": "P2_1/c", "share_of_atoms": 0.208, "formation_energy_eV_per_atom": -1.434, "structure_is_from": "the Materials Project"}], "energy_above_that_mixture_meV_per_atom": 22}, "notes_on_the_results": {"notes": ["Through its 6 O, Y shares edges with 2 Y and 4 Zn, and corners with 2 Y (Y–O–Y 161°). Through its 4 O, Zn shares edges with 4 Y, and corners with 2 Zn (Zn–O–Zn 117°). That count leaves out Cs.", "No moments survive from a start with parallel spins.", "The band gap is indirect, from a point near k = (0.24, 1, 0.5) to Γ. The least direct gap lies at Γ. Here k is in the reciprocal axes of the conventional cell."]}, "run_times": {"relaxation_and_ground_state": ["The learned potential PET-MAD, first guess at the structure, which DFT may not use (12 atoms): 9 s on 4 vCPUs (AMD EPYC).", "r²SCAN single point, 2 runs (12 atoms): 17 s (40 k-points, spin-polarised) and 22 s (180 k-points) on 4 vCPUs (Intel Xeon).", "r²SCAN relaxation (12 atoms, 40 k-points, 5 steps): 20 s on 4 vCPUs (Intel Xeon).", "r²SCAN single point with band energies (12 atoms, 40 k-points, bands at 87 k-points): 6 s on 16 vCPUs (Intel Xeon).", "r²SCAN single point with band energies, 2 runs (12 atoms, 40 k-points): 13 s (bands at 10 k-points) and 14 s (bands at 11 k-points) on 4 vCPUs (Intel Xeon).", "Together these used 7.9 vCPU-minutes."]}}